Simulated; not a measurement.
{"formula": "HfCr2CP", "space_group": "Cmcm", "property": "magnetic ground state among collinear orders", "method": {"name": "r²SCAN", "program": "dft", "known_error": "On metals of V to Ni other than oxides and halides in our tests, it told rightly whether a magnet has a net moment or is an antiferromagnet in 82 of 96, made strong magnets' net moments 14% too large on average, and gave moments to 13 of 22 that have no magnetic order. Its competing phases and elements may have used any of our builds. Put on one zero, their energies agreed within 0.13 meV per atom in nine of ten, but about one magnetic run in fifty ended in another state."}, "notes": ["The moments are spins alone, and a site's is that within a sphere whose radius is about 0.4 of its atom's shortest bond.", "The values with spin–orbit coupling rest on a further run, with no atom moved and the spins started along c. All the others leave it out.", "Moments that are too large can reverse the polarisation's sign, as they do in iron.", "r²SCAN puts the magnetic metals Cr, Fe and Co too low in energy beside many of their compounds, so one that has been made can seem unstable, most of all where that element is among its competing phases.", "In our tests r²SCAN made most magnetic metals' net moments too large, a few by over half. A weak moment can be several times too large, and even a large one may not be real."], "caution": "Some of these results are doubtful; see the notes after them.", "structure": {"cell": {"a": 3.462, "b": 10.548, "c": 6.811}, "sites": [["Hf", "4c", 0, 0.4614, 0.25], ["Cr", "8f", 0, 0.1717, 0.0606], ["C", "4a", 0, 0, 0], ["P", "4c", 0, 0.7416, 0.25]], "relaxed_in": "r²SCAN", "starting_structure": "a calculated one from the Alexandria database"}, "values": {"magnetic_order": "ferrimagnetic", "kind_of_order_is_decided_in_this_method": false, "net_moment_μB_per_formula_unit": 0.69, "magnetisation_T": 0.13, "site_moments_μB": {"Cr": {"from": -1.3, "to": 1.07}, "C": [0.01, -0.06]}, "spin_polarisation_at_fermi_level_percent": -5, "with_spin_orbit": {"sizes_of_spin_moments_μB": {"Cr": {"from": 0.59, "to": 1.3}}, "net_spin_moment_μB_per_formula_unit": 0.69}, "without_it_on_the_same_k_points": {"sizes_of_spin_moments_μB": {"Cr": {"from": 0.59, "to": 1.31}}, "net_spin_moment_μB_per_formula_unit": 0.69}, "list_of_orders": [{"order": "spins opposed in 2/3 of the Cr–Cr pairs at 2.57 Å and all at 3.70 Å", "energy_meV_per_magnetic_atom": -8.0}, {"order": "the ground state's order (spins opposed in half of the Cr–Cr pairs at 2.57 Å and half at 3.70 Å)", "energy_meV_per_magnetic_atom": -6.3}, {"order": "spins opposed in 2/3 of the Cr–Cr pairs at 2.57 Å and none at 3.70 Å", "energy_meV_per_magnetic_atom": -0.6}, {"order": "parallel spins", "energy_meV_per_magnetic_atom": 0}, {"order": "spins opposed in all of the Cr–Cr pairs at 2.57 Å and all at 3.70 Å", "energy_meV_per_magnetic_atom": 2.9}]}, "ground_state": {"method": "r²SCAN", "program": "dft", "energy_above_hull_meV_per_atom": 133}, "notes_on_the_results": {"notes": ["By their coarse meshes of k-points, the list's energies can be several meV off.", "The polarisation is averaged over about 0.1 eV, and is negative since it favours the minority spin.", "The magnetic order is undecided, since the lowest states are too close to rank with confidence. One of them has opposed spins and no net moment, and the values are for another. Spins are opposed in half of the Cr–Cr pairs at 2.53 Å and in half at 2.58 Å.", "This is the lowest state found from 19 collinear starts. The list's distances and energies, per Cr, are from rougher runs with fewer k-points, on the structure relaxed from parallel spins. With the two compared states relaxed and with the full k-points, this state lies 20 meV per Cr below parallel spins. The order that is lowest in the list ends 3.6 meV per Cr above this one. The list leaves out further states, from +1.3 up.", "In its magnetic order, a distortion shifts atoms by up to 0.04 Å, which is averaged out in the structure that is given."]}}